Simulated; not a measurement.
{"step": "Sc(Me-amd)Cp2* → Sc(cyclo[CCHCHCHCH])(Me-amd)(Cp)* + H*", "covered_by": "H*, 14 in the cell, or 6.9 a nm²", "abbreviations": {"Me-amd": "N,N'-dimethylacetamidinate, C4H9N2", "Cp": "cyclopentadienyl, C5H5"}, "face": "Al₃Sc(111)", "about": "Part of a network of reactions for the thermal atomic layer deposition of Al3Sc on itself. The slab was cut from the crystal at rev-vdW-DF2's lattice (a = 4.094 Å), and is 7.3 Å thick, with its lowest 50% of atoms held and Al and Sc outermost. In rev-vdW-DF2 it had the lowest surface energy of 9 endings of 5 low-index faces that aren't polar, each in its smallest cell, at chemical potentials midway between those of the film's equilibria with its two neighbouring solids. In rev-vdW-DF2's tests of this slab with Cl, CO and an adatom, a finer k-mesh than the energies' moved an energy of adsorption by up to 0.03 eV (2.3%), a wider cell (where the site was the same) by 0.04 eV (2.8%), and more held layers by 0.11 eV (7.6%), where the percentages are of those energies' mean size.", "method": "Plane-wave PAW DFT in our DFT code. rev-vdW-DF2 made the structures and vibrations, from starts that learned potentials proposed, and r²SCAN+rVV10, optB88-vdW and RPBE are single points on those structures. optB88-vdW is close kin to rev-vdW-DF2, so their agreement shows little. RPBE has no dispersion, so it binds large fragments too weakly, to the slab and to each other. A star marks what is adsorbed. Energies are electronic, with no zero-point energy unless they say so. PET-MAD ran with D3 dispersion. The slab is Al84Sc28, with its lowest 56 atoms held, in a cell of 2.03 nm² by 27.5 Å, with a dipole correction. Its k-mesh is 2×2 shifted for structures and 2×2 shifted for energies, which are extrapolated from a Gaussian smearing of 0.2 eV. Each energy had a search for lower electronic states. rev-vdW-DF2's also tested for a magnet, and the other methods have spin only where it found one. In a bond or a structure the slab's atoms are marked (s) and the layer's (l), and z is from the slab's highest atom under the layer alone. Atoms count as bonded within 1.22 times the sum of their covalent radii plus 0.1 Å, and hollows of different stacking aren't told apart. Wavenumbers are with the slab held still, so by the reduced mass the stretch of a bond to one of its atoms is too low, by up to about half where that atom is much the lighter. The layer is held still too, so the stretch of a heavy atom's bond to one of its light atoms can be several times too low. The layer's copies are spectators, and whatever the equation names is added to them. Every structure has that same count, which stay whole on the slab but are arranged anew, and its energy is taken against the layer alone, as its own search arranged it, which needn't be the lowest way. What is added can squeeze the spectators into the rest of a small cell, which can cost more than on a wide face at this coverage. Only a metal atom that is added, bare or in a complex, may bond to spectators, and not if one of its ligands is their like. Any other bond to one counts as another species, and so as another step. Whether such a layer would form, or last at a process's temperature, isn't tested here. Each reactant and product is at its lowest found, in a cell of its own with the whole layer. But Sc(Me-amd)Cp2* was sought by landing the free molecule, so a lower form may lie behind a barrier. A path may pass through such a form, and the values still count from the given one.", "the_layer_alone_in_rev-vdW-DF2": {"copies_by_their_bonds": {"H to 2 Al and 1 Sc": 14}}, "search": "The learned potential PET-MAD began 18 scans and 40 guesses with the bonds half made, tried tops in 80 further arrangements of the spectators, and refined the lowest. DFT tried 3 of its lowest paths, and a lower one may exist. Moves between sites, of the spectators too, are taken to be faster than the step.", "known_errors": ["Against 15 barriers of small molecules on Ru, Rh, Ir and NiAl, derived from measurements (three are those of functionals that match molecular beams, one of them RPBE), the mean absolute error was 0.41 eV (46% of the mean size) in rev-vdW-DF2, 0.50 (55%) in r²SCAN+rVV10, 0.35 (39%) in optB88-vdW and 0.16 (18%) in RPBE. On average rev-vdW-DF2 put the 7 from the gas 0.56 eV (77%) too low, the 5 splittings on the surface 0.29 eV (31%) too low and the 3 recombinations 0.28 eV (22%) too high. In rev-vdW-DF2, 29 differences between them of over 0.2 eV (0.87 on average) were 58% off, and 86% had the right sign. So rev-vdW-DF2 missed our pass mark (0.2 eV and 25%, with differences under 50% off and 85% right in sign). RPBE met it. Trends between faces are barely tested. No measured case had a halogen, a precursor or a large ligand, or was on Mo or a silicide.", "In all 26 whole reactions that were checked against tabulated enthalpies (of metal halides, carbonyls and RuO₄), all four methods put the way from the gaseous precursor to the film too far uphill, by a mean 1.6 to 1.9 eV a molecule (47% to 57% of the mean size). Their spread doesn't show this error, and how it's shared among the steps is unknown.", "That check is of clean faces. Among spectators only two values were checked, water's binding among O on Ru and CO's barrier to burning among O on Rh (with 0.44 of a layer, against the measured 0.5), and the mean absolute error was 0.18 eV (20% of the mean size) in rev-vdW-DF2, 0.33 (37%) in r²SCAN+rVV10, 0.18 (21%) in optB88-vdW and 0.27 (30%) in RPBE. These are too few for a pass.", "A lower arrangement may exist. A fragment that is no step's reactant has seldom had such a start.", "Of 161 random states and tops on covered faces, a search twice as long from another seed found one lower by over 0.1 eV for 29 (18%), by 1.12 eV at most, and only a higher one for 25. It found one for 1 of the 2 that had none.", "In 14 random cases with no spin in the narrower cells, VASP's r²SCAN+rVV10 gave the saddles' heights over their two ends within 0.008 eV of this program's on average (1.0% of their mean size), and 0.04 eV at worst."], "outcome": "The top is a saddle that was converged on DFT's forces, with a negative curvature along its mode. DFT relaxations from its two sides gave the structures before and after it. Those could stop at 0.05 eV/Å, so either may be a shelf and no true minimum.", "top_above_the_reactants_eV": {"covered": {"rev-vdW-DF2": 1.27, "r²SCAN+rVV10": 1.36, "optB88-vdW": 1.22, "RPBE": 1.52, "range": "0.30 eV, 22% of their mean size (0.14 eV without RPBE)"}}, "top_above_the_free_molecule_eV": {"covered": {"rev-vdW-DF2": 0.34, "r²SCAN+rVV10": 0.43, "optB88-vdW": 0.12, "RPBE": 1.86, "range": "1.74 eV, 253% of their mean size (0.31 eV without RPBE)", "signs": "agree"}}, "rates": {"about": "By transition-state theory, at kT/h over the highest in free energy of the top and the two sides, with no tunnelling, diffusion or count of equivalent paths. Where two fragments meet, a constant is per site, and is to be multiplied by both coverages. The adsorbate's atoms vibrate harmonically on a rigid slab, with imaginary modes and those under 50 cm⁻¹ raised to that, which understates the entropy of what is loosely bound. They leave out the layer's own vibrations and the entropy of its arrangements. The products apart have no energy here, so no rise to them is counted.", "°C": [200, 300, 400], "forward": {"rev-vdW-DF2_zero_point_change_to_the_top_eV": -0.18, "rev-vdW-DF2_prefactor_over_the_top_at_300_°C_per_s": "1.3e+12", "log10_rate_constant_per_s": {"rev-vdW-DF2": [0.5, 2.6, 4.0], "r²SCAN+rVV10": [-0.6, 1.7, 3.3], "optB88-vdW": [1.0, 3.0, 4.4], "RPBE": [-2.2, 0.3, 2.1], "range": [3.2, 2.7, 2.3], "range_without_RPBE": [1.6, 1.3, 1.1]}}, "from_the_gas": {"about": "Of an ideal gas that is trapped at every collision, and then either leaves or takes this step, on 15 sites a nm². It assumes a free way to where the path begins, which may be a ready hole in the layer, so the real chance may be orders of magnitude lower.", "collisions_per_site_and_s_at_10_Pa": [5000.0, 4500.0, 4200.0], "log10_chance_per_collision_if_the_way_in_is_free": {"rev-vdW-DF2": [-9.0, -8.5, -8.1], "r²SCAN+rVV10": [-10.0, -9.3, -8.7], "optB88-vdW": [-6.7, -6.5, -6.4], "RPBE": [-25.2, -21.8, -19.4], "range": [18.5, 15.3, 13.0], "range_without_RPBE": [3.3, 2.8, 2.3]}}}, "in_rev-vdW-DF2": {"apart": {"Sc(Me-amd)Cp2*": "C to 1 Sc", "H*": "H to 2 Al and 1 Sc"}, "along_the_path": {"before": {"eV_against_the_top_on_the_structures_mesh": -0.86, "parting_C17–H18_Å": 1.09, "bonded": "C to 1 Sc (×5)"}, "top": {"eV_against_the_top_on_the_structures_mesh": 0.0, "parting_C17–H18_Å": 1.64, "bonded": "C to 1 Sc (×5); H to 1 Al and 1 Sc"}, "after": {"eV_against_the_top_on_the_structures_mesh": -0.36, "parting_C17–H18_Å": 2.65, "bonded": "C to 1 Sc (×5); H to 2 Al and 1 Sc"}}, "at_the_top": {"bonds_to_the_slab_Å": {"C17–Sc(s)": [2.4], "H18–Al(s)": [1.85], "H18–Sc(s)": [2.06], "C19–Sc(s)": [2.41], "C21–Sc(s)": [2.49], "C23–Sc(s)": [2.5], "C25–Sc(s)": [2.41]}, "own_bonds_Å": {"Sc1–N6": 2.17, "C2–N6": 1.46, "Sc1–C7": 2.52, "N6–C7": 1.35, "C7–C8": 1.5, "Sc1–N12": 2.13, "C7–N12": 1.34, "N12–C13": 1.45, "Sc1–C17": 2.23, "C17–C19": 1.46, "C19–C21": 1.42, "C21–C23": 1.42, "C17–C25": 1.45, "C23–C25": 1.42, "Sc1–C27": 2.46, "Sc1–C29": 2.48, "C27–C29": 1.42, "Sc1–C31": 2.49, "C29–C31": 1.42, "Sc1–C33": 2.49, "C31–C33": 1.42, "Sc1–C35": 2.47, "C27–C35": 1.42, "C33–C35": 1.42}, "bader_charge_e": -0.92, "bader_charges_e": {"Sc1": 1.82, "C2": 0.34, "N6": -1.19, "C7": 0.95, "C8": 0.0, "N12": -1.2, "C13": 0.35, "C17": -0.48, "C19": -0.23, "C21": -0.15, "C23": -0.13, "C25": -0.18, "C27": -0.16, "C29": -0.14, "C31": -0.14, "C33": -0.16, "C35": -0.14}, "work_function_eV": {"the_layer_alone": 4.2, "with_it": 3.7}, "wavenumbers_cm-1": "752i 17 30 33 52 57 64 67 78 81 93 94 100 138 156 174 190 217 224 227 235 265 273 283 314 322 366 397 408 542 552 573 586 608 610 615 677 759 770 772 778 780 786 806 828 833 836 838 869 872 877 934 988 1002 1005 1008 1017 1040 1044 1050 1053 1077 1086 1088 1111 1124 1134 1141 1147 1185 1247 1262 1329 1339 1357 1358 1365 1381 1389 1400 1408 1411 1428 1428 1434 1435 1445 1452 1455 1476 2888 2890 2938 2940 2950 3001 3003 3005 3046 3087 3101 3115 3115 3121 3128 3133 3135 3147", "to_the_nearest_spectators_Å": ["H5–H(l) 2.32", "H15–H(l) 2.32", "C23–H(l) 2.56"]}}, "notes": ["In RPBE the reactant lies above the free molecule at this structure, so barriers and rates from that state mean little there."], "notes_on_the_results": {"doubts": ["The top, with the layer, moves an atom of the slab by about 1.23 Å, so it doesn't simply lie on the face as that was cut."]}, "run_times": ["a search for a fragment's layers with the learned potential PET-MAD (160 atoms): 3,886 s on 16 vCPUs (AMD EPYC).", "anneals by molecular dynamics, and relaxations with a learned potential, and not DFT (126 atoms): 134 s on one shared H100.", "relaxations with a learned potential, and not DFT (126 atoms): 1 s on one shared H100.", "rev-vdW-DF2 relaxation of a slab in our DFT code, 5 runs (126 atoms): 63 to 299 s each on 16 vCPUs (AMD EPYC, Intel Xeon).", "rev-vdW-DF2 single point on a slab in our DFT code, with a search for lower electronic states, 4 runs (126 to 162 atoms): 46 to 339 s each on 16 vCPUs (AMD EPYC, Intel Xeon).", "a search for a fragment's poses with the learned potential PET-MAD (148 atoms): 2,035 s on 16 vCPUs (AMD EPYC).", "a search for a step's saddles with the learned potential PET-MAD, 2 runs (148 to 162 atoms): 3,866 to 4,173 s each on 16 vCPUs (AMD EPYC).", "a search for a fragment's poses among spectators with the learned potential PET-MAD (162 atoms): 736 s on 16 vCPUs (AMD EPYC).", "rev-vdW-DF2 search for a saddle and its ends in our DFT code, with the learned potential PET-MAD choosing the steps (162 atoms): 3,438 s on 16 vCPUs (Intel Xeon).", "r²SCAN+rVV10 single point on a slab in our DFT code, with a search for lower electronic states, 2 runs (126 to 162 atoms): 152 to 589 s each on 16 vCPUs (AMD EPYC, Intel Xeon).", "optB88-vdW single point on a slab in our DFT code, with a search for lower electronic states, 2 runs (126 to 162 atoms): 50 to 79 s each on 16 vCPUs (Intel Xeon).", "RPBE single point on a slab in our DFT code, with a search for lower electronic states, 2 runs (126 to 162 atoms): 40 to 125 s each on 16 vCPUs (AMD EPYC, Intel Xeon).", "rev-vdW-DF2 force constants of an adsorbate by finite differences in our DFT code, 6 runs (162 atoms): 947 to 3,184 s each on 16 vCPUs (AMD EPYC, Intel Xeon)."]}